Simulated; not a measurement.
{"formula": "LiEuPSe4", "space_group": "Ama2", "property": "relaxed structure and ground state", "method": {"name": "rVV10", "program": "VASP 6.6.1", "in_general": "The crystal is relaxed with density functional theory in VASP, a plane-wave PAW code, using rVV10, a nonlocal van der Waals functional, with spin. DFT starts from a learned potential's guess (PET-MAD or PET-OMat) where that lies near the starting structure, and from the starting structure too where the guess goes far. A few collinear magnetic orders are tried wherever a moment survives, and the relaxation keeps the starting symmetry unless such an order lowers it. All this is at 0 K, for perfectly ordered crystals, without zero-point energy, spin–orbit coupling or a Hubbard U. VASP gives the energies, forces and stresses, and our own optimiser moves the atoms and the cell, with the stress corrected for the finite cutoff.", "caveats": ["The ground state's runs didn't search the filling of the open d or f shell, so a state of lower energy, perhaps with a gap, may have been missed."]}, "caution": "Some of these results are doubtful; see the notes after them.", "values": {"volume_Å3_per_atom": 25.73, "density_g_per_cm3": 4.66, "formation_energy_eV_per_atom": -0.878, "band_gap_eV": 0.06, "least_direct_gap_eV": 0.09, "magnetic_order": "antiferromagnetic", "net_spin_moment_μB_per_formula_unit": 0.0, "largest_atomic_spin_moment_μB": 6.72}, "structure": {"cell": {"a": 9.827, "b": 9.928, "c": 7.385}, "sites": [["Li", "4a", 0, 0, 0], ["Eu", "4a", 0, 0, 0.473], ["P", "4b", 0.25, 0.2089, 0.984], ["Se", "4b", 0.25, 0.019, 0.1642], ["Se", "4b", 0.25, 0.3935, 0.1651], ["Se", "8c", 0.0548, 0.2091, 0.8159]], "relaxed_in": "rVV10", "starting_structure": "a calculated one from the Materials Project", "before_relaxation": {"space_group": "Ama2", "cell": {"a": 9.713, "b": 10.012, "c": 7.593}, "sites": [["Li", "4a", 0, 0, 0], ["Eu", "4a", 0, 0, 0.4746], ["P", "4b", 0.25, 0.2159, 0.9989], ["Se", "4b", 0.25, 0.0291, 0.1695], ["Se", "4b", 0.25, 0.3995, 0.1691], ["Se", "8c", 0.0569, 0.213, 0.8348]]}}, "notes_on_the_results": {"notes": ["Relaxed LiEuPSe₄: space group Ama2, 14 atoms in the primitive cell, 25.73 Å³ per atom, 4.66 g/cm³", "Neighbours: Li has 4 Se (2 at 2.54 and 2 at 2.75 Å) and 1 Eu at 3.49 Å [LiSe₄, with angles of 89, 115, 119 and 128°]. Eu has 8 Se at 3.03 to 3.36 Å and 1 Li at 3.49 Å. P has 4 Se (1 at 2.27, 2 at 2.29 and 1 at 2.31 Å). Se1 has 1 P at 2.31 Å, 2 Li at 2.75 Å and 2 Eu at 3.36 Å. Se2 has 1 P at 2.27 Å and 2 Eu at 3.03 Å. Se3 has 1 P at 2.29 Å, 1 Li at 2.54 Å and 2 Eu at 3.16 and 3.32 Å.", "Formation energy: −0.878 eV per atom, from bcc Li (space group Im-3m), bcc Eu (space group Im-3m, antiferromagnetic in rVV10), black P (space group Cmce; measured enthalpies usually start from red P or else from white P, which lies higher) and trigonal Se (space group P3_121).", "Magnetism: undecided, since the lowest states are too close to rank with confidence. One has a net moment of 6.9 μB per formula unit, and the results here are for another, which is antiferromagnetic, with no net moment. Spins are opposed in all of the Eu–Eu pairs at 4.91 Å and in none at 6.19 Å. The spins form alternating (100) layers, 4.9 Å apart. The pairs that Se bridges at over 140° are Eu–Se–Eu at 6.19 Å (146°), all parallel. The moments within atomic spheres, whose radii are about 0.4 of each atom's shortest bond and so grow with it, are Eu ±6.72 μB.", "This is the lowest state found from nine collinear starts. On the structure relaxed from parallel spins, rougher runs with fewer k-points give the states these energies in meV per Eu, by the share of Eu–Eu pairs that are opposed: none at 4.91 Å and all at 6.19 Å, −6.0; this order (all at 4.91 Å and none at 6.19 Å), −5.5; half at 4.91 Å and all at 6.19 Å, −4.7; half at 4.91 Å and half at 6.19 Å, −3.5; parallel, 0. With the full k-points, and relaxed only where that promised a gain, this state lies 3.9 meV per Eu below parallel spins. Relaxing this order promised next to no gain, so its structure is the one to which the parallel start relaxed. The order that is lowest in the list has no final run to set against this one, so the pattern of the opposed spins is in doubt. The list leaves out further states, from −3.2 up.", "Band gap (rVV10): 0.06 eV, indirect, from a point near k = (0.5, 0.05, 0.29) to the zone-boundary point k = (0, 1, 0). The least direct gap is 0.09 eV, at the zone-boundary point k = (0, 1, 0). But rVV10 puts europium's filled 4f states too high, so the real gap may be much wider. Here k is in the reciprocal axes of the conventional cell."], "on_the_method": {"caveats": ["The least direct gap is 0.09 eV, at the zone-boundary point k = (0, 1, 0). But rVV10 puts europium's filled 4f states too high, so the real gap may be much wider.", "Relaxing this order promised next to no gain, so its structure is the one to which the parallel start relaxed. The order that is lowest in the list has no final run to set against this one, so the pattern of the opposed spins is in doubt."]}}, "run_times": {"this_calculation": ["VASP, rVV10 single point, 9 runs (14 atoms, spin-polarised): from 77 s (16 k-points, light settings) to 6.2 min (144 k-points) on 16 vCPUs, summing to 37 min.", "VASP, rVV10 single point, 7 runs (28 atoms, spin-polarised, light settings): from 4.2 min to 9.8 min (both of those: 48 k-points) on 32 vCPUs, summing to 51 min.", "The learned potential PET-OMat, finite-difference Hessian to precondition DFT's relaxation (14 atoms): 13 s on 4 vCPUs (Intel Xeon).", "VASP, rVV10 relaxation (14 atoms, 63 k-points, spin-polarised, 5 steps): 12 min on 16 vCPUs (AMD EPYC).", "VASP, rVV10 single point with band energies (14 atoms, 144 k-points, bands at 159 k-points, spin-polarised): 16 min on 16 vCPUs (AMD EPYC).", "Together these used 45 vCPU-hours."]}}